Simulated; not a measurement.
{"formula": "C5H6O4Zn", "space_group": "P2/c", "property": "band gap under pressure", "method": {"name": "r²SCAN+rVV10, from cells of slightly less and more volume with the shape and atoms relaxed, at 0 K", "program": "dft", "known_error": "In our tests of r²SCAN on nine mostly stiff crystals without moments, the gap's dE/d ln V was on average 1.0 eV from the measured one and its dE/dP 7 meV per GPa, though a soft crystal's error per GPa can be many times that."}, "notes": ["The remaining notes are on the crystal's structure and ground state.", "The gap in r²SCAN+rVV10 is typically 20 to 30% too narrow, by our tests."], "caution": "Some of these results are doubtful; see the notes after them.", "values": {"gap_slope_with_pressure_meV_per_GPa": null, "gap_slope_with_log_volume_eV": null, "least_direct_gap_slope_with_log_volume_eV": null, "hydrostatic_bulk_modulus_GPa": 17.7}, "structure": {"cell": {"a": 13.613, "b": 4.729, "c": 9.09, "beta": 89.23}, "sites": [["Zn", "4g", 0.2471, 0.0186, 0.5032], ["H", "4g", 0.03, 0.2404, 0.4075], ["H", "4g", 0.0413, 0.2873, 0.6759], ["H", "4g", 0.1136, 0.2521, 0.2622], ["H", "4g", 0.3769, 0.4472, 0.6037], ["H", "4g", 0.4568, 0.1593, 0.5931], ["H", "4g", 0.4637, 0.3818, 0.3308], ["C", "2e", 0, 0.573, 0.25], ["C", "2f", 0.5, 0.5192, 0.25], ["C", "4g", 0.0703, 0.388, 0.3361], ["C", "4g", 0.1419, 0.4549, 0.9301], ["C", "4g", 0.3534, 0.1411, 0.7675], ["C", "4g", 0.4226, 0.3079, 0.6706], ["O", "4g", 0.1302, 0.1915, 0.9476], ["O", "4g", 0.2126, 0.4175, 0.4903], ["O", "4g", 0.2832, -0.0034, 0.2108], ["O", "4g", 0.3646, 0.1396, 0.9053]], "relaxed_in": "r²SCAN+rVV10", "starting_structure": "a measured one from the Crystallography Open Database"}, "ground_state": {"method": "r²SCAN+rVV10", "program": "dft", "energy_above_hull_meV_per_atom": 105, "band_gap_eV": 5.32, "magnetic_order": "none"}, "notes_on_the_results": {"notes": ["With 2% less and more volume (steps of 0.02 in ln V), and the shape and atoms relaxed, the pressure changes by +0.37 and −0.34 GPa, which is a bulk modulus of 17.7 GPa. Each 1% of volume changes a by 0.23%, b by 0.31% and c by 0.45%, and the angles too.", "The r²SCAN+rVV10 gap changes by +18 meV when squeezed and by +2 meV when stretched. Those make no single slope. The squeezed side alone gives a dE/d ln V of −0.91 eV and the stretched side 0.08, and neither counts as a result.", "The least direct gap changes by +5 meV when squeezed and by +10 meV when stretched. Those make no single slope. The squeezed side alone gives a dE/d ln V of −0.23 eV and the stretched side 0.48, and neither counts as a result.", "The remaining notes are on the crystal's structure and ground state.", "Its volume ends 5% smaller than in the measured structure from which it began."]}, "run_times": {"this_property": ["r²SCAN+rVV10 relaxation in a fixed cell, 9 runs (64 atoms, 60 k-points): from 28 s (3 steps) to 85 s (5 steps) on 16 vCPUs, summing to 7.7 min.", "r²SCAN+rVV10 single point with band energies, 3 runs (64 atoms, 16 k-points, bands at 33 k-points): 19 to 24 s each on 16 vCPUs (AMD EPYC), summing to 67 s.", "Together these used 2.3 vCPU-hours."]}}